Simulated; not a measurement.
{"series": "Guests put into the same voids of amorphous Ta₄N, in which only the guest changes", "guest": "Cu", "host": "amorphous Ta₄N", "what": "One extra Cu atom, put in turn into each cell's roomiest void and the roomiest that lies 4.5 Å or more from that, and the lowest way that was found out of the place in which it comes to rest. That can be the site of a host atom, which it has pushed away. These are single hops, often uphill or with neighbours moving too, and not a path across the film.", "method": "Plane-wave PAW DFT in our DFT code, in neutral cells at the host's own lattice, with a Gaussian smearing of 0.1 eV and no vibrational terms. r²SCAN relaxed the atoms to about 0.025 eV/Å, and ran climbing-image elastic bands to 0.06, at the one k-point (¼, ¼, ¼) and without the program's default test that a top has only one unstable direction. Its energies are single points with a search for lower electronic states, on a shifted 2×2×2 mesh, with a smooth cutoff centred on 510 eV, and are extrapolated to no smearing. PBEsol and RPBE have the same structures, scaled to the host's volume in that functional, with no relaxation or search of their own, so a very low barrier can come out negative. They start from r²SCAN's state, or for a foreign guest from V to Ni afresh, with a moment on it.", "search": "The learned potential PET-MAD-S 1.6 let the guest fall, up to six times, to any lower state that it found within 2 Å or behind a barrier under 0.3 eV. It then pulled it in up to 16 directions until it rested in a well 2 Å or more away, and relaxed up to six of those paths. r²SCAN ran up to four of the lowest. From r²SCAN's start, the learned potential PET-MAD then made bands to up to 32 points around the guest, and r²SCAN ran up to three of the lowest. Where r²SCAN met a lower start, both searches proposed again from there, for up to six rounds in all. r²SCAN's lowest band from the last start that moves the guest 1.8 Å or more is given, with any that ends in a well preferred. In 2 of the voids a like guest's result pointed to a much lower path or site, so its path, or its whole structure with this guest in its place, was tried too, with more rounds from any lower start. ", "definitions": "The solution energy is the cell's with the guest, less the host's and that of an atom of the guest's element. Where the host relaxed to a lower state once the guest was taken out, that state is the reference (host_settled_by_eV). The barrier is the path's top over its start, and the top over the element is the sum of those two. Any settling of the glass along the path counts in its top and end. An element's reference is its crystal, relaxed in each functional: face-centred cubic Cu. A rate is (kT/h) exp(−barrier/kT), with that prefactor assumed, for a guest that is already at the start. It ignores the hop back, and so is no rate of diffusion. Neighbours lie within 0.45 Å of the sum of the two covalent radii. Charges and volumes are Bader's, and are null where the program warned of unstable basins at or beside the guest, and for Be, whose charges proved erratic. Moments are Hirshfeld's, and in a host that is otherwise no magnet a small one on the cell alone may be an artefact. atoms_near lists those within 3.6 Å of the guest, by their x, y and z from it in Å. band is at the one k-point, and gives each image's distance of the guest from its start in Å, and its energy in eV. Of the other bands, an unfinished one was usually stopped as too high, so its top is no saddle, and one to no well ends under 0.05 eV below its top. band's_warnings are the program's own codes. estimated_change_at_a_relaxed_volume_eV comes from the pressures and the bulk modulus, and isn't included in any value.", "lab_check": "This missed its check. It rests on three loose measurements of Cu's activation energy, with a mark of 25% on average. The last probably includes the energy of solution, and our mean top over the element is 58% under it. We found no value that we could use for amorphous Ta–N, Ta–Si–N, Ti–Si–N, W–N or a carbide. In 32 scored cases in metallic glasses the same barrier was on average 53% off, and too low in all. So these single hops' barriers and rates shouldn't be taken for those of long-range diffusion. No solution energy was checked.", "known_errors": "Sites differ, so in nitrides and carbides a case's mean solution energy has a standard error of about 0.24 eV (34% of its typical size), and its mean barrier one of 0.23 eV (18%). In other hosts those are 0.16 eV (26%) and 0.18 eV (16%). A missed path leaves a barrier too high, and a missed site leaves a solution energy too high and usually its barrier too low. A settling of the glass that no run exposed counts as binding, and leaves a solution energy too low. The later rounds of the search lowered the first round's top by over 0.1 eV in 161 of 791 voids. In 5% of hops the motion across the top is chiefly the host's, so the barrier of the guest's own step may differ. In 15 cases, a search twice as hard from another seed moved 90 solution energies by a mean of 0.24 eV (31% of their mean size): 22 down and 14 up by over 0.1 eV, and at worst by 2.0. It moved 88 barriers by a mean of 0.29 eV (22% of their mean size): 22 down and 24 up by over 0.1 eV, and at worst by 2.5. It moved those 15 cases' mean barriers by a mean of 0.16 eV (12% of their mean size). Going from the one k-point to the mesh moved 1309 barriers of voids and vacancies by a mean of 0.05 eV (5% of their mean size), and a 3×3×3 mesh then moved 16 voids' barriers by a mean of 0.02 eV (1% of their mean size). VASP's r²SCAN, on the same structures, differed from 23 barriers by a mean of 0.005 eV (0.5% of their mean size). The test of a top's order left 13 voids' barriers unchanged, 12 of them in metallic glasses. Three more, in trial cells of nitrides, gave no comparison, as the repeat found a lower start. No larger cell was tried.", "the_host": {"cells": "3 periodic cells with no surface, chosen from four or five for a low energy and no strong Bragg peak, though so small a cell can be partly ordered or demixed. Learned potentials quenched them from the melt (NEP89, under 1 GPa, at about 200 K/ps; PET-MAD-S 1.6 at about 300 K/ps), with springs to keep hot anions from pairing. The learned PET-MAD-S 1.6 annealed each briefly and kept whichever of 650 or more local disturbances, swaps of unlike atoms among them, lowered it, and r²SCAN relaxed it to about zero stress. Such a glass can still settle further, and a deposited film can be more porous, less pure or crystalline.", "atoms_in_a_cell": {"N": 20, "Ta": 80}, "in_r²SCAN_without_spin": {"density_g_cm3": 15.5, "one_cell's_rough_bulk_modulus_GPa": 220, "states_at_the_Fermi_level_per_eV_and_atom": 0.56, "mean_Bader_charges_e": {"N": -1.79, "Ta": 0.45}}}, "over_the_voids": {"solution_energy_eV": {"count": 6, "mean": {"r²SCAN": -0.25, "PBEsol": -0.33, "RPBE": -0.16}, "r²SCAN's_range": [-1.21, 0.93], "r²SCAN's_standard_error": 0.33, "methods'_agreement_beyond_0.05_eV": {"on_each_member's_sign": {"agree": 6, "disagree": 0}, "on_each_pair's_order": {"agree": 14, "disagree": 0, "too_close_to_tell": 1}}}, "barrier_eV": {"count": 6, "mean": {"r²SCAN": 2.08, "PBEsol": 2.04, "RPBE": 1.93}, "r²SCAN's_range": [0.79, 3.2], "r²SCAN's_standard_error": 0.32, "methods'_agreement_beyond_0.05_eV": {"on_each_member's_sign": {"agree": 6, "disagree": 0}, "on_each_pair's_order": {"agree": 13, "disagree": 0, "too_close_to_tell": 2}}}, "top_over_the_element_eV": {"count": 6, "mean": {"r²SCAN": 1.83, "PBEsol": 1.71, "RPBE": 1.77}, "r²SCAN's_range": [1.25], "r²SCAN's_standard_error": 0.15, "methods'_agreement_beyond_0.05_eV": {"on_each_member's_sign": {"agree": 6, "disagree": 0}, "on_each_pair's_order": {"agree": 12, "disagree": 0, "too_close_to_tell": 3}}}}, "voids": [{"cell": 1, "solution_energy_eV": {"r²SCAN": -0.6, "PBEsol": -0.7, "RPBE": -0.55}, "barrier_eV": {"r²SCAN": 2.45, "PBEsol": 2.36, "RPBE": 2.36}, "top_over_the_element_eV": {"r²SCAN": 1.85, "PBEsol": 1.66, "RPBE": 1.82}, "end_over_start_eV": {"r²SCAN": 1.1, "PBEsol": 1.0, "RPBE": 1.12}, "log10_of_the_hop's_rate_per_s": {"100 °C": {"r²SCAN": -20.3, "PBEsol": -19.0, "RPBE": -19.0, "spread": 1.3}, "400 °C": {"r²SCAN": -5.2, "PBEsol": -4.5, "RPBE": -4.6, "spread": 0.7}}, "in_r²SCAN": {"start's_distance_from_the_void_Å": 0.8, "at_the_start": {"neighbours": {"Ta": {"count": 11, "shortest_Å": 2.52, "mean_Å": 2.87}}, "charge_e": -0.99, "volume_Å³": 15.6, "moment_μB": 0.0, "atoms_near": "Ta -1.18 -2.09 0.75; Ta 2.56 -0.29 -0.38; Ta 1.26 2.11 0.90; Ta -1.15 0.13 -2.37; Ta -1.44 2.30 -0.09; Ta 0.63 -2.00 -2.11; Ta -1.27 0.51 2.68; Ta 1.23 -1.03 2.54; Ta -3.00 -0.05 -0.32; N 0.95 1.03 2.83; Ta 1.08 2.23 -2.01; N 2.14 -0.34 -2.42; Ta 1.59 -2.84 0.27; N -2.75 1.27 1.25; N -0.82 -1.60 2.84; N 0.25 3.47 -0.43"}, "host_atoms_displaced_over_1_Å_at_the_start": {"N": 2}, "rise_in_the_cell's_pressure_on_insertion_GPa": 1.12, "estimated_change_at_a_relaxed_volume_eV": {"solution_energy": -0.03, "barrier": -0.01}, "at_the_top": {"neighbours": {"Ta": {"count": 9, "shortest_Å": 2.4, "mean_Å": 2.79}}, "charge_e": -0.99, "volume_Å³": 15.8, "moment_μB": 0.0, "atoms_near": "Ta -0.09 2.13 -1.10; Ta 0.08 0.12 2.44; Ta 0.21 -2.45 -0.04; Ta 0.24 -0.23 -2.56; Ta -2.42 -0.01 -1.23; Ta 2.27 1.61 0.19; N 0.47 -2.06 2.05; Ta -1.31 2.40 1.33; N 2.21 0.67 2.13; N -2.15 2.21 -0.79; Ta 3.08 -0.56 -1.10; Ta 2.52 -1.39 1.79; Ta -1.72 -2.17 2.29"}, "moving_most_across_the_top": "the guest", "at_the_end": {"neighbours": {"Ta": {"count": 9, "shortest_Å": 2.47, "mean_Å": 2.75}}, "charge_e": -0.99, "volume_Å³": 15.3, "moment_μB": 0.0}, "jump_Å": 3.21, "neighbours_left_behind": 7, "other_atoms_that_moved_over_1_Å": ["N 1.9", "Ta 1.3", "N 1.2", "Ta 1.0"], "band": [[0.0, 0.0], [0.1, 0.37], [0.1, 0.48], [0.1, 0.56], [0.2, 0.73], [0.2, 1.1], [0.8, 1.87], [1.5, 2.39], [2.2, 2.13], [2.9, 1.29], [3.2, 0.97]], "other_bands'_tops_eV": ["2.45", "2.58 (unfinished)", "3.14 (unfinished)", "3.42 (unfinished)", "3.39 (unfinished)"], "moved_with_spin": false, "rise_in_the_cell's_pressure_from_start_to_top_GPa": 0.2}}, {"cell": 1, "solution_energy_eV": {"r²SCAN": -0.37, "PBEsol": -0.5, "RPBE": -0.24}, "barrier_eV": {"r²SCAN": 2.15, "PBEsol": 2.08, "RPBE": 2.08}, "top_over_the_element_eV": {"r²SCAN": 1.78, "PBEsol": 1.58, "RPBE": 1.84}, "end_over_start_eV": {"r²SCAN": 1.45, "PBEsol": 1.47, "RPBE": 1.43}, "log10_of_the_hop's_rate_per_s": {"100 °C": {"r²SCAN": -16.2, "PBEsol": -15.2, "RPBE": -15.2, "spread": 1.0}, "400 °C": {"r²SCAN": -3.0, "PBEsol": -2.4, "RPBE": -2.4, "spread": 0.6}}, "in_r²SCAN": {"start's_distance_from_the_void_Å": 0.8, "at_the_start": {"neighbours": {"Ta": {"count": 9, "shortest_Å": 2.49, "mean_Å": 2.7}}, "charge_e": -1.1, "volume_Å³": 14.9, "moment_μB": 0.0, "atoms_near": "Ta 2.18 0.52 -1.10; Ta -1.63 -1.44 1.31; Ta -0.26 2.18 -1.30; Ta 1.04 0.40 2.36; Ta -1.49 1.79 1.24; Ta 0.27 -2.48 -0.95; Ta -0.63 -0.59 -2.66; Ta -2.72 0.15 -0.73; N 0.10 -2.74 1.12; N 2.26 -1.76 -1.30; Ta 2.35 -1.94 0.84; N -2.50 2.18 -1.05; Ta 2.04 2.71 0.83"}, "host_atoms_displaced_over_1_Å_at_the_start": {}, "rise_in_the_cell's_pressure_on_insertion_GPa": 0.78, "estimated_change_at_a_relaxed_volume_eV": {"solution_energy": -0.01, "barrier": -0.02}, "at_the_top": {"neighbours": {"Ta": {"count": 9, "shortest_Å": 2.37, "mean_Å": 2.8}}, "charge_e": -1.0, "volume_Å³": 16.0, "moment_μB": 0.0}, "moving_most_across_the_top": "the guest", "at_the_end": {"neighbours": {"N": {"count": 1, "shortest_Å": 2.12, "mean_Å": 2.12}, "Ta": {"count": 9, "shortest_Å": 2.48, "mean_Å": 2.77}}, "charge_e": -0.81, "volume_Å³": 14.1, "moment_μB": 0.0}, "jump_Å": 3.29, "neighbours_left_behind": 7, "other_atoms_that_moved_over_1_Å": ["Ta 1.8"], "band": [[0.0, 0.0], [0.1, 0.49], [0.3, 0.83], [0.4, 1.07], [0.4, 1.3], [1.4, 1.81], [2.2, 2.06], [3.1, 1.69], [3.3, 1.73], [3.3, 1.5], [3.3, 1.59]], "band's_warnings": ["neb_end_point"], "other_bands'_tops_eV": ["2.06", "2.28", "2.49", "2.49 (unfinished)", "2.49 (unfinished)", "3.22 (unfinished)", "3.22 (unfinished)"], "moved_with_spin": false, "rise_in_the_cell's_pressure_from_start_to_top_GPa": 0.39}}, {"cell": 2, "solution_energy_eV": {"PBEsol": 0.23, "RPBE": 0.47}, "barrier_eV": {"PBEsol": 2.12, "RPBE": 1.83}, "top_over_the_element_eV": {"PBEsol": 2.34, "RPBE": 2.29}, "end_over_start_eV": {"PBEsol": 1.98, "RPBE": 1.71}, "log10_of_the_hop's_rate_per_s": {"100 °C": {"r²SCAN": -13.1, "PBEsol": -15.7, "RPBE": -11.8, "spread": 3.9}, "400 °C": {"r²SCAN": -1.2, "PBEsol": -2.7, "RPBE": -0.6, "spread": 2.1}}, "in_r²SCAN": {"start's_distance_from_the_void_Å": 0.5, "at_the_start": {"neighbours": {"N": {"count": 1, "shortest_Å": 2.2, "mean_Å": 2.2}, "Ta": {"count": 9, "shortest_Å": 2.53, "mean_Å": 2.82}}, "charge_e": -0.57, "volume_Å³": 13.8, "moment_μB": 0.0, "atoms_near": "N -1.63 0.36 -1.43; Ta 2.00 -0.78 1.33; Ta -1.80 -1.74 -0.69; Ta -2.32 1.14 0.59; Ta 1.37 -1.71 -1.51; Ta 2.22 1.09 -1.14; Ta -0.15 2.62 -0.78; N 1.07 0.09 -2.58; Ta -0.88 -0.97 2.50; N -1.16 1.27 2.29; N 2.41 1.24 1.29; N -2.70 -0.98 1.32; Ta 0.82 1.32 2.81; N 0.91 -2.29 2.37; Ta -0.70 -0.77 -3.29; Ta 0.09 -3.41 0.69"}, "host_atoms_displaced_over_1_Å_at_the_start": {}, "rise_in_the_cell's_pressure_on_insertion_GPa": 0.8, "estimated_change_at_a_relaxed_volume_eV": {"solution_energy": -0.02, "barrier": -0.1}, "at_the_top": {"neighbours": {"N": {"count": 1, "shortest_Å": 2.3, "mean_Å": 2.3}, "Ta": {"count": 9, "shortest_Å": 2.3, "mean_Å": 2.78}}, "charge_e": -0.87, "volume_Å³": 14.9, "moment_μB": 0.0, "atoms_near": "N 0.86 -1.54 1.47; Ta 0.43 2.20 -0.54; Ta -1.04 -0.32 2.12; Ta -0.11 -2.49 -0.06; Ta 0.53 -0.49 -2.47; Ta 2.56 -0.66 -0.51; Ta -1.83 1.12 -1.94; N -2.86 -0.31 1.14; Ta 2.08 -0.18 2.37; Ta -2.44 1.88 0.90; Ta 0.34 2.17 2.42"}, "moving_most_across_the_top": "the guest", "at_the_end": {"neighbours": {"N": {"count": 1, "shortest_Å": 2.13, "mean_Å": 2.13}, "Ta": {"count": 8, "shortest_Å": 2.29, "mean_Å": 2.65}}, "charge_e": -0.96, "volume_Å³": 14.7, "moment_μB": 0.0}, "jump_Å": 3.22, "neighbours_left_behind": 7, "other_atoms_that_moved_over_1_Å": ["N 2.0"], "band": [[0.0, 0.0], [0.1, 0.36], [0.2, 1.03], [0.2, 0.36], [0.4, 0.38], [1.2, 0.38], [1.6, 0.85], [2.1, 1.51], [2.6, 1.93], [3.0, 1.76], [3.2, 1.7]], "other_bands'_tops_eV": ["2.24", "2.24", "3.02 (unfinished)", "3.36 (unfinished)", "4.00 (unfinished)"], "moved_with_spin": false, "rise_in_the_cell's_pressure_from_start_to_top_GPa": 1.42}}, {"cell": 2, "solution_energy_eV": {"r²SCAN": -1.21, "PBEsol": -1.19, "RPBE": -1.05}, "barrier_eV": {"r²SCAN": 3.2, "PBEsol": 3.05, "RPBE": 2.92}, "top_over_the_element_eV": {"r²SCAN": 1.99, "PBEsol": 1.85, "RPBE": 1.87}, "end_over_start_eV": {"r²SCAN": 2.89, "PBEsol": 2.77, "RPBE": 2.63}, "log10_of_the_hop's_rate_per_s": {"100 °C": {"r²SCAN": -30.4, "PBEsol": -28.3, "RPBE": -26.5, "spread": 3.9}, "400 °C": {"r²SCAN": -10.8, "PBEsol": -9.7, "RPBE": -8.7, "spread": 2.1}}, "in_r²SCAN": {"start's_distance_from_the_void_Å": 0.3, "at_the_start": {"neighbours": {"Ta": {"count": 10, "shortest_Å": 2.52, "mean_Å": 2.73}}, "charge_e": -1.14, "volume_Å³": 14.9, "moment_μB": 0.0, "atoms_near": "Ta 1.91 -0.20 -1.63; Ta -2.25 -0.78 0.87; Ta -0.97 1.93 1.48; Ta -0.36 -2.34 -1.18; Ta 2.08 1.04 1.28; Ta 0.62 2.55 -0.59; Ta 1.55 -1.95 1.07; Ta -2.25 1.21 -0.98; Ta 0.35 -0.36 3.02; Ta -0.39 0.86 -2.98"}, "host_atoms_displaced_over_1_Å_at_the_start": {}, "rise_in_the_cell's_pressure_on_insertion_GPa": 1.02, "estimated_change_at_a_relaxed_volume_eV": {"solution_energy": -0.02, "barrier": -0.08}, "at_the_top": {"neighbours": {"Ta": {"count": 9, "shortest_Å": 2.45, "mean_Å": 2.79}}, "charge_e": -1.06, "volume_Å³": 16.3, "moment_μB": 0.0, "atoms_near": "Ta 1.08 -1.12 1.89; Ta -1.20 2.05 -0.65; Ta 0.82 -2.22 -1.05; Ta 1.07 0.86 -2.19; Ta -1.88 -0.15 1.78; Ta 2.81 0.31 0.04; Ta -1.36 -0.86 -2.58; N -1.15 1.17 -2.61; Ta 1.61 1.53 2.32; Ta -3.20 -0.76 -0.56; Ta -1.01 2.60 2.16"}, "moving_most_across_the_top": "the guest", "at_the_end": {"neighbours": {"Ta": {"count": 9, "shortest_Å": 2.37, "mean_Å": 2.68}}, "charge_e": -1.23, "volume_Å³": 15.7, "moment_μB": 0.0}, "jump_Å": 3.12, "neighbours_left_behind": 6, "other_atoms_that_moved_over_1_Å": ["Ta 1.7", "Ta 1.5"], "band": [[0.0, 0.0], [0.2, 0.6], [0.4, 1.51], [0.9, 2.39], [1.7, 3.03], [2.4, 3.22], [3.1, 3.02]], "other_bands'_tops_eV": ["3.22", "3.38", "3.55 (unfinished)", "3.65 (unfinished)", "3.70 (unfinished)"], "proposed_paths_that_gave_no_band": 1, "moved_with_spin": false, "rise_in_the_cell's_pressure_from_start_to_top_GPa": 1.07}}, {"cell": 3, "solution_energy_eV": {"r²SCAN": -0.71, "PBEsol": -0.69, "RPBE": -0.57}, "barrier_eV": {"r²SCAN": 1.96, "PBEsol": 1.95, "RPBE": 1.81}, "top_over_the_element_eV": {"r²SCAN": 1.25, "PBEsol": 1.26, "RPBE": 1.24}, "end_over_start_eV": {"r²SCAN": 1.66, "PBEsol": 1.68, "RPBE": 1.59}, "log10_of_the_hop's_rate_per_s": {"100 °C": {"r²SCAN": -13.6, "PBEsol": -13.5, "RPBE": -11.6, "spread": 2.0}, "400 °C": {"r²SCAN": -1.5, "PBEsol": -1.5, "RPBE": -0.4, "spread": 1.1}}, "in_r²SCAN": {"start's_distance_from_the_void_Å": 0.2, "at_the_start": {"neighbours": {"Ta": {"count": 10, "shortest_Å": 2.51, "mean_Å": 2.74}}, "charge_e": -1.13, "volume_Å³": 14.6, "moment_μB": 0.0}, "host_atoms_displaced_over_1_Å_at_the_start": {}, "rise_in_the_cell's_pressure_on_insertion_GPa": 1.17, "estimated_change_at_a_relaxed_volume_eV": {"solution_energy": -0.03, "barrier": -0.04}, "at_the_top": {"neighbours": {"Ta": {"count": 8, "shortest_Å": 2.48, "mean_Å": 2.78}}, "charge_e": -0.78, "volume_Å³": 15.7, "moment_μB": 0.0, "atoms_near": "Ta -1.27 -1.68 1.31; Ta -0.49 1.41 -1.98; Ta -2.59 0.73 -0.16; Ta 1.72 -1.80 1.09; Ta 1.59 2.19 0.33; N 2.62 0.28 0.88; Ta 2.56 0.01 -1.23; Ta 0.67 -2.42 -1.49; N 0.23 -3.21 0.59; N 0.18 3.20 -1.00; Ta -2.31 -1.91 -1.54; Ta -1.90 0.73 2.81; Ta -1.43 3.26 0.33"}, "moving_most_across_the_top": "the guest", "at_the_end": {"neighbours": {"Ta": {"count": 9, "shortest_Å": 2.42, "mean_Å": 2.75}}, "charge_e": -0.99, "volume_Å³": 16.0, "moment_μB": 0.0}, "jump_Å": 2.34, "neighbours_left_behind": 5, "other_atoms_that_moved_over_1_Å": ["Ta 1.6", "Ta 1.1"], "band": [[0.0, 0.0], [0.3, 0.58], [0.5, 1.36], [0.9, 1.72], [1.6, 1.98], [2.1, 1.81], [2.3, 1.71]], "other_bands'_tops_eV": ["1.98", "2.61 (unfinished)", "2.62 (unfinished)", "2.64 (unfinished)"], "moved_with_spin": false, "rise_in_the_cell's_pressure_from_start_to_top_GPa": 0.62}}, {"cell": 3, "solution_energy_eV": {"r²SCAN": 0.93, "PBEsol": 0.88, "RPBE": 0.96}, "barrier_eV": {"r²SCAN": 0.79, "PBEsol": 0.66, "RPBE": 0.59}, "top_over_the_element_eV": {"r²SCAN": 1.72, "PBEsol": 1.54, "RPBE": 1.55}, "end_over_start_eV": {"r²SCAN": 0.47, "PBEsol": 0.42, "RPBE": 0.37}, "log10_of_the_hop's_rate_per_s": {"100 °C": {"r²SCAN": 2.2, "PBEsol": 4.0, "RPBE": 4.9, "spread": 2.7}, "400 °C": {"r²SCAN": 7.2, "PBEsol": 8.2, "RPBE": 8.7, "spread": 1.5}}, "in_r²SCAN": {"start's_distance_from_the_void_Å": 0.4, "at_the_start": {"neighbours": {"Ta": {"count": 9, "shortest_Å": 2.34, "mean_Å": 2.71}}, "charge_e": -0.95, "volume_Å³": 14.3, "moment_μB": 0.0, "atoms_near": "Ta 0.10 1.01 -2.10; Ta 1.48 -0.44 1.85; Ta -0.86 -2.24 0.58; Ta -1.10 2.30 0.19; N -2.42 -0.84 1.07; Ta -2.57 -0.24 -1.12; Ta 2.19 -1.07 -1.43; Ta -0.97 0.07 2.68; N 0.75 -2.65 -0.80; Ta 2.37 1.66 0.23; Ta -0.56 -2.19 -2.32; N 0.84 3.16 0.59"}, "host_atoms_displaced_over_1_Å_at_the_start": {}, "rise_in_the_cell's_pressure_on_insertion_GPa": 1.51, "estimated_change_at_a_relaxed_volume_eV": {"solution_energy": -0.05, "barrier": -0.04}, "at_the_top": {"neighbours": {"Ta": {"count": 8, "shortest_Å": 2.47, "mean_Å": 2.82}}, "charge_e": -0.9, "volume_Å³": 16.8, "moment_μB": 0.0, "atoms_near": "Ta -1.39 -0.98 -1.80; Ta 1.87 1.13 1.36; Ta -1.73 1.52 1.19; Ta 1.28 -2.20 -0.76; Ta 2.13 0.87 -1.44; Ta 0.72 -1.01 2.59; N 0.16 2.49 1.67; Ta 0.51 3.16 -0.37; Ta -1.41 -2.71 1.60; Ta -0.07 1.88 -2.93; N -0.03 -3.54 0.22; Ta -3.45 -0.99 0.01; Ta 1.01 -0.88 -3.34"}, "moving_most_across_the_top": "the guest", "at_the_end": {"neighbours": {"Ta": {"count": 9, "shortest_Å": 2.46, "mean_Å": 2.76}}, "charge_e": -1.05, "volume_Å³": 16.3, "moment_μB": 0.0}, "jump_Å": 2.23, "neighbours_left_behind": 5, "other_atoms_that_moved_over_1_Å": ["Ta 1.9"], "band": [[0.0, 0.0], [0.1, 0.22], [0.2, 0.63], [0.3, 0.67], [0.5, 0.59], [1.1, 0.73], [1.4, 0.77], [1.9, 0.63], [2.2, 0.48]], "other_bands'_tops_eV": ["1.05 (unfinished)", "1.07 (unfinished)", "1.07 (unfinished)", "1.86 (unfinished)"], "moved_with_spin": false, "rise_in_the_cell's_pressure_from_start_to_top_GPa": 0.5}}], "run_times": ["a search for paths on the learned potential PET-MAD-S 1.6 (101 atoms): 2,644 s on 16 vCPUs (Intel Xeon).", "r²SCAN relaxations and elastic bands in our DFT code, for a guest in a void, 12 runs (101 atoms): 55 to 143 s each on one H200.", "searches for saddles and their ends with the learned potential PET-MAD, and not DFT, 6 runs (101 atoms): 843 to 1,796 s each on 16 vCPUs (AMD EPYC, Intel Xeon).", "searches for lower electronic states, and single points in r²SCAN, PBEsol and RPBE, in our DFT code, 7 runs (100 to 101 atoms): 51 to 177 s each on one H200.", "r²SCAN relaxations and elastic bands in our DFT code, for a guest in a void, 3 runs (101 atoms): 48 to 95 s each on one H100.", "searches for lower electronic states, and single points in r²SCAN, PBEsol and RPBE, in our DFT code, 2 runs (100 to 101 atoms): 65 to 149 s each on one H100.", "r²SCAN relaxation of an element's crystal in our DFT code (1 atoms): 9 s on 8 vCPUs (AMD EPYC).", "PBEsol relaxation of an element's crystal in our DFT code (1 atoms): 7 s on 8 vCPUs (AMD EPYC).", "RPBE relaxation of an element's crystal in our DFT code (1 atoms): 8 s on 8 vCPUs (AMD EPYC)."]}